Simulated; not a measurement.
{"formula": "CoIn6Sn2", "space_group": "P-62m", "property": "plasma frequency and Fermi velocity", "method": {"name": "r²SCAN", "program": "The DFT code and BoltzTraP2 26.3.1", "known_error": "In our tests on 28 metals, its plasma frequencies missed the measured ones by 13% in the median and were mostly too high, most of all in the magnets Fe and FeSn, at 1.7 and 2.6 times the measured."}, "notes": ["BoltzTraP2 interpolated the bands from 1938 irreducible k-points. The sums over the Fermi surface are at 300 K, without spin–orbit coupling. The plasma frequency is Drude's, unscreened. All electrons are taken to have one mean free path λ, which isn't calculated. Correlations that make electrons heavier are left out.", "These are the figures of the magnetic order that is given, and can change much with that order.", "The remaining notes are on the crystal's structure and ground state.", "r²SCAN puts the magnetic metals Cr, Fe and Co too low in energy beside many of their compounds, so one that has been made can seem unstable, most of all where that element is among its competing phases. r²SCAN puts grey tin, the reference for Sn, about 0.1 eV per atom too far below white tin, the metal (against the real difference in Mehl et al., arXiv:2010.07168). So a metal's formation energy can be about 0.1 eV too high for each Sn atom, as our fit to measured intermetallics also finds, with a wide scatter. That changes its energy above the hull only where elemental Sn is a competing phase."], "caution": "The crystal's structure or ground state is in some doubt; see the notes after the results.", "structure": {"cell": {"a": 7.717, "c": 4.166}, "sites": [["Co", "1a", 0, 0, 0], ["In", "3f", 0.3531, 0, 0], ["In", "3g", 0.7669, 0, 0.5], ["Sn", "2d", "1/3", "2/3", 0.5]], "relaxed_in": "r²SCAN", "starting_structure": "a calculated one from the Alexandria database"}, "values": {"plasma_frequency_eV": 3.98, "rms_fermi_velocity_1e5_m_per_s": 6.32, "resistivity_times_mean_free_path_1e-16_ohm_m2": 21.7, "lowest_plasma_frequency_eV": 3.65, "highest_plasma_frequency_eV": 4.57, "resistivity_times_mean_free_path_along_best_axis_1e-16_ohm_m2": 17.8, "resistivity_times_mean_free_path_along_worst_axis_1e-16_ohm_m2": 24.3}, "ground_state": {"method": "r²SCAN", "program": "dft", "energy_above_hull_meV_per_atom": 79, "magnetic_order": "antiferromagnetic"}, "notes_on_the_results": {"notes": ["The plasma frequency is 3.65 eV in the ab plane and 4.57 along c, with a root mean square of 3.98. On their own k-mesh, these sums have 0.36 states per eV and atom at the Fermi level.", "The resistivity times λ is 24.3 × 10⁻¹⁶ Ω m² in the ab plane and 17.8 along c, with a harmonic mean of 21.7.", "The remaining notes are on the crystal's structure and ground state.", "Only some starts reach its moments, and DFT often gives such a metal moments that the real one lacks, so this one's may not be real."]}, "run_times": {"this_property": ["r²SCAN single point with band energies, 14 runs (18 atoms, 294 k-points, spin-polarised): from 61 s (bands at 28 k-points) to 8.6 min (bands at 366 k-points) on 16 vCPUs, summing to 50 min.", "BoltzTraP2, band interpolation and Boltzmann transport, 6 runs (18 atoms): from 6 s (18 bands, 28 irreducible k-points) to 40 s (20 bands, 1,938 irreducible k-points) on 4 vCPUs, summing to 88 s.", "Together these used 14 vCPU-hours."]}}